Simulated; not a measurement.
{"formula": "CuHg2AlS4", "space_group": "I-4", "property": "lattice thermal conductivity", "of": {"temperature_K": 300}, "method": {"name": "the phonons' Boltzmann equation with three-phonon, four-phonon and isotope scattering, and wave-like tunnelling between branches, on forces from r²SCAN", "program": "The DFT code, phono3py 4.13 and FourPhonon 1.3, with our own scripts for the force constants", "known_error": "In our test of r²SCAN near 300 K on 7 crystals with such strongly damped phonons, it was typically a factor of 1.4 from the measured value, and mostly too low."}, "notes": ["The crystal is taken as perfectly ordered, and any mixing of its elements on one kind of site, as in a solid solution, would usually lower the conductivity, and greatly if their masses differ widely.", "The conductivity is a mean over directions, for the perfect lattice as it is at 0 K, whether or not that survives to this temperature.", "The force constants were fitted to the forces in 178 randomly displaced supercells, with Born charges found by perturbation theory with r²SCAN.", "The strongest bonds set the cubic forces' share, which says little of a loosely held atom.", "The carriers' medians are weighted by the heat that each mode carries, and that of the free path needn't be the product of the other two. These medians follow whichever modes still carry the heat, so more scattering can raise them.", "Branches are counted from the lowest at each wavevector.", "The phonons' mesh has 1,210 wavevectors, and a listed mode's share of the heat is that of all its equivalent wavevectors together. The modes nearest Γ also stand for the longer waves that the mesh misses, so their shares, and those of the lowest frequencies, depend on the mesh. The four-phonon rates are sampled at random, so the lifetime and share of a mode that is scattered mostly that way can be far off.", "Tunnelling between branches is in the conductivity, and is left out of the shares of the heat and of the medians.", "The grains' walls are taken to scatter every phonon. The values by axis within one grain have the bulk crystal's tunnelling.", "An element's sites are numbered in the order in which the structure lists them.", "Wavevectors q are in the reciprocal axes of the conventional cell.", "The values leave out spin–orbit coupling.", "The remaining notes are on the crystal's structure and ground state.", "r²SCAN puts Cu's and Ag's filled d levels too high, so such a compound's gap is typically 0.6 to 1.1 eV too narrow, and can close."], "caution": "Some of these results are doubtful; see the notes after them.", "values": {"conductivity_W_per_m_K": 0.93, "conductivity_by_axis_W_per_m_K": {"a": 0.97, "b": 0.97, "c": 0.86}, "isotopically_pure_conductivity_W_per_m_K": 0.93, "conductivity_in_100_nm_grains_W_per_m_K": 0.61, "conductivity_by_axis_within_one_100_nm_grain_W_per_m_K": {"a": 0.66, "b": 0.66, "c": 0.52}, "frequency_below_which_heat_is_carried_in_100_nm_grains_cm-1": {"50%": 31, "90%": 159}, "percent_of_heat_by_the_lowest_three_branches_in_100_nm_grains": 58, "lattice_thermal_diffusivity_mm2_per_s": 0.54, "isochoric_heat_capacity_MJ_per_m3_K": 1.72, "heat_carriers": {"median_free_path_nm": 51, "median_speed_km_per_s": 1.7, "median_lifetime_ps": 22, "percent_of_heat_capacity_that_carries_half_the_heat": 0.19}, "frequency_below_which_heat_is_carried_cm-1": {"50%": 21, "90%": 83}, "percent_of_heat_by_frequency_cm-1": {"0 to 20": 33, "20 to 40": 41, "40 to 60": 13, "60 to 80": 2, "80 to 100": 2, "100 to 120": 2, "120 to 140": 0, "140 to 160": 0, "160 to 180": 1, "over 180": 5}, "percent_of_heat_by_branch": {"1": 23, "2": 27, "3": 23, "4": 4, "5": 6, "6": 4, "7 to 24": 12}, "modes_that_carry_the_most_heat": [{"branch": 3, "at": "q = (1/11, 0, 0)", "equivalent_wavevectors": 4, "frequency_cm-1": 21, "speed_km_per_s": 3.8, "lifetime_ps": 52, "percent_of_heat": 12.3}, {"branch": 2, "at": "q = (1/11, 0, 0)", "equivalent_wavevectors": 4, "frequency_cm-1": 12, "speed_km_per_s": 2.1, "lifetime_ps": 97, "percent_of_heat": 7.0}, {"branch": 1, "at": "q = (0, 0, 1/5)", "equivalent_wavevectors": 2, "frequency_cm-1": 13, "speed_km_per_s": 2.0, "lifetime_ps": 100, "percent_of_heat": 4.3}, {"branch": 2, "at": "q = (0, 0, 1/5)", "equivalent_wavevectors": 2, "frequency_cm-1": 13, "speed_km_per_s": 2.0, "lifetime_ps": 100, "percent_of_heat": 4.3}, {"branch": 2, "at": "q = (1/11, 0, 1/5)", "equivalent_wavevectors": 8, "frequency_cm-1": 20, "speed_km_per_s": 2.1, "lifetime_ps": 29, "percent_of_heat": 4.1}, {"branch": 1, "at": "q = (1/11, 0, 1/5)", "equivalent_wavevectors": 8, "frequency_cm-1": 12, "speed_km_per_s": 1.3, "lifetime_ps": 74, "percent_of_heat": 4.1}, {"branch": 3, "at": "q = (1/11, 0, 1/5)", "equivalent_wavevectors": 8, "frequency_cm-1": 31, "speed_km_per_s": 2.8, "lifetime_ps": 14, "percent_of_heat": 3.5}, {"branch": 3, "at": "q = (0, 0, 1/5)", "equivalent_wavevectors": 2, "frequency_cm-1": 22, "speed_km_per_s": 3.2, "lifetime_ps": 35, "percent_of_heat": 3.5}], "heat_capacity_weighted_anharmonic_linewidth_percent_of_frequency": 4.6, "cubic_forces_at_classical_thermal_displacements_percent_of_harmonic": 24, "four_phonon_percent_of_heat_carrying_phonons_scattering": 37, "tunnelling_percent_of_conductivity": 13}, "structure": {"cell": {"a": 5.648, "c": 10.938}, "sites": [["Cu", "2a", 0, 0, 0], ["Hg", "2b", 0, 0, 0.5], ["Hg", "2c", 0, 0.5, 0.25], ["Al", "2d", 0, 0.5, 0.75], ["S", "8g", 0.2057, 0.2531, 0.8745]], "relaxed_in": "r²SCAN", "starting_structure": "a calculated one from the Alexandria database"}, "ground_state": {"method": "r²SCAN", "program": "dft", "energy_above_hull_meV_per_atom": 16, "magnetic_order": "none"}, "notes_on_the_results": {"notes": ["The conductivity would be 71% higher without four-phonon scattering, and unchanged in the relaxation-time approximation.", "Our own correction for the longest sound waves, which phono3py's mesh samples poorly, gives 19% of the conductivity.", "Tunnelling isn't calculated again for the mean values without four-phonon scattering, with one isotope of each element and in grains, but is held at 0.12 W/(m K).", "By the fitted force constants, the lowest optical mode at Γ is 37 cm⁻¹, moving the atoms mostly perpendicular to c, with 88% of its kinetic energy on Hg (49% on Hg2 and 39% on Hg1); and the lowest mode of the waves that double the cell, at q = (1/2, 1/2, 0), is 26 cm⁻¹, with 93% of its kinetic energy on Hg (51% on Hg1 and 42% on Hg2). Under 40 cm⁻¹ the fit can be off by tens of cm⁻¹, and can hide a weak instability.", "At 300 K its phonons are strongly damped. Heat then also shifts their frequencies, which is left out, and can change the value by a third or more.", "A separate calculation of its harmonic spectrum, by frozen waves, found no imaginary mode at its own wavevectors."]}, "run_times": {"this_property": ["Drawing of randomly displaced supercells: 1 s on 4 vCPUs (AMD EPYC).", "r²SCAN single point, 182 runs: from 10 s (24 atoms, 32 k-points) to 62 s (32 atoms, 36 k-points) on 16 vCPUs, summing to 57 min.", "r²SCAN DFPT permittivity and Born charges with their ground state (8 atoms, 245 k-points, further k-points of its own for the field's response): 47 s on 16 vCPUs (AMD EPYC).", "phono3py and FourPhonon, phonon Boltzmann transport with three-phonon scattering and randomly sampled four-phonon processes, after a fit of force constants to given forces (8 atoms, 1,210 three-phonon q-points): 2.5 min on 16 vCPUs (Intel Xeon).", "Together these used 16 vCPU-hours."]}}